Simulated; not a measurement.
{"formula": "ThPa2O6", "space_group": "P-3m1", "property": "Bader charges", "method": {"name": "r²SCAN, with Bader's analysis of the density", "program": "our DFT code", "known_error": "In our tests on over 100 crystals, our DFT code's and VASP's mean charges of an element differed by 0.01 e in the median, and by about 0.3 e at most, in perchlorates, where our DFT code's match a calculation with all the electrons."}, "notes": ["A Bader charge is not an oxidation state: in a salt it's usually smaller, and in an alloy it also counts how the atoms share the space.", "Our own script averages the atoms' charges, and gives any maximum of the density on a bond between two like atoms of a non-metal or metalloid to those atoms.", "Electrons between the atoms, as in an electride, count as an atom's unless the density has a maximum there.", "The values leave out spin–orbit coupling.", "The remaining notes are on the crystal's structure and ground state.", "Few compounds of Pa have been made, so a missing competing phase is likelier than usual.", "A partly filled 5f shell has several states in r²SCAN, and a calculation can end in one that is up to 0.1 eV per atom above the lowest, with another gap and another ranking of the magnetic orders.", "r²SCAN can give a metal moments that are too large, or that the real one lacks, and can choose the wrong order."], "caution": "The crystal's structure or ground state is in some doubt; see the notes after the results.", "values": {"mean_charges_e": {"Th": 2.73, "Pa": 2.71, "O": -1.36}, "mean_basin_volumes_Å3": {"Th": 17.0, "Pa": 16.4, "O": 12.6}}, "structure": {"cell": {"a": 3.894, "c": 9.544}, "sites": [["Th", "1a", 0, 0, 0], ["Pa", "2d", "1/3", "2/3", 0.336], ["O", "2c", 0, 0, 0.2564], ["O", "2d", "1/3", "2/3", 0.0883], ["O", "2d", "1/3", "2/3", 0.5804]], "relaxed_in": "r²SCAN", "starting_structure": "a calculated one from the Alexandria database"}, "ground_state": {"method": "r²SCAN", "program": "our DFT code", "energy_above_hull_meV_per_atom": 15, "magnetic_order": "ferromagnetic", "kind_of_order_is_decided_in_this_method": false}, "notes_on_the_results": {"notes": ["The remaining notes are on the crystal's structure and ground state.", "The ground state's moments on protactinium are the spins alone, without the orbital moments that spin–orbit coupling brings. The real moments on protactinium, and their order, may be quite different, or they may vanish.", "The magnetic order is undecided, since the lowest states are too close to rank with confidence.", "r²SCAN puts the filled 5f levels of protactinium too high and the empty ones too low, which can close a gap, and then makes its magnetic order unreliable. Such salts are usually insulators, so the real crystal may well have a gap.", "Spin–orbit coupling takes the ground state's density of states at the Fermi level from 0.26 to 0.61 per eV per atom. So large a change may come from a sharp peak, and is then unreliable."]}, "run_times": {"this_property": ["Our DFT code, r²SCAN single point with Bader charges (9 atoms, 1,536 k-points, spin-polarised): 37 s on 16 vCPUs (Intel Xeon)."]}}